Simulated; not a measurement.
{"formula": "MgSiAs2", "space_group": "I-42d", "property": "point defect", "of": {"defect": "interstitial H"}, "method": {"name": "HSE06 supercell at one k-point, with the atoms held where r²SCAN left them after a search in PBEsol, and corrected for its size", "program": "VASP 6.6.1, with our DFT code for the band gap and the permittivities, and pydefect 0.10.1 for the correction", "known_error": "Hydrogen's levels were 0.09 eV from measured ones on average in eight semiconductors."}, "notes": ["Charges from +1 to −1 were calculated, in a supercell of 48 atoms whose images lie 10.8 Å apart. There, at one k-point, VASP relaxed ten defect structures with PBEsol, and then, with r²SCAN, the best at each charge that the defect held. A relaxation stops, often at its first step in the second functional, once it is predicted to gain under 4 meV more in the first or 8 meV in the second, and that gain is counted. One that runs out of steps may have up to 50 meV left. The size correction (after Kumagai and Oba) uses a static permittivity of 10.7 to 11.0 by axis.", "Only a few of its possible places were calculated, so a lower one may have been missed. Only the nearest neighbours are listed, so longer bonds may be left out.", "The remaining notes are on the crystal's structure and ground state.", "The gap in r²SCAN is typically 20 to 30% too narrow, by our tests."], "values": {"host_band_gap_eV": 1.81, "stable_charges": [1, -1], "transition_levels": [{"charges": "+1/-1", "above_valence_band_eV": 1.15, "below_conduction_band_eV": 0.66}]}, "structure": {"cell": {"a": 5.917, "c": 10.686}, "sites": [["Mg", "4a", 0, 0, 0], ["Si", "4b", 0, 0, 0.5], ["As", "8d", 0.2865, 0.25, 0.125]], "relaxed_in": "r²SCAN", "starting_structure": "a calculated one from the Materials Project"}, "ground_state": {"method": "r²SCAN", "program": "our DFT code", "energy_above_hull_meV_per_atom": 0, "magnetic_order": "none"}, "notes_on_the_results": {"notes": ["VASP then ran HSE06 on four of the defect's structures and on the perfect cell, with the atoms held. Those are the states that were stable in r²SCAN or might become so, and the hybrid hasn't tested any other charge. The valence-band top is the perfect cell's highest level, moved by r²SCAN's step from its k-point to the true top, and the gap of 1.8 eV is HSE06's by our DFT code.", "As the Fermi level rises through the gap, the defect's charge goes from +1 to −1. (+1/−1) lies 1.15 eV above the valence-band top and 0.66 eV below the conduction-band bottom. It takes more than one electron at once (negative U), and there the charge 0 lies 0.62 eV higher by a hydrogen-like estimate.", "Counting from the valence-band top, the study from r²SCAN's energies, in the same gap, has (+1/−1) at 1.05 eV.", "At a charge of +1, it has 1 As at 1.51 Å. At a charge of −1, it has 1 Si at 1.59 Å and 1 Mg at 2.23 Å."]}, "run_times": {"this_property": ["Our DFT code, r²SCAN single point (8 atoms, 75 k-points): 7 s on 4 vCPUs (Intel Xeon).", "Our DFT code, HSE06 single point with band energies (8 atoms, 75 k-points, bands at 3 k-points): 53 s on 16 vCPUs (Intel Xeon).", "Our DFT code, r²SCAN single point with band energies (8 atoms, 5×5×5 k-mesh, bands at 4 k-points): 11 s on 4 vCPUs (Intel Xeon).", "Our DFT code, r²SCAN DFPT Γ-point phonons, permittivity and Born charges with their ground state (8 atoms, 75 k-points, 144-point k-mesh for the field's response in a reduced basis): 3.8 min on 16 vCPUs (Intel Xeon).", "pydefect, finite-size charge corrections, 19 runs: 2 to 4 s each on 4 vCPUs, summing to 55 s.", "Its runs, timed or not, include those on the perfect crystal, and the semilocal search for the defect's structures."]}}